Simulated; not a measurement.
{"formula": "VOCl", "space_group": "Pmmn", "property": "relaxed structure and ground state", "method": {"name": "PBEsol", "program": "VASP 6.6.1", "in_general": "The crystal is relaxed with density functional theory in VASP, a plane-wave PAW code, using PBEsol, a GGA functional, with spin. DFT starts from a learned potential's guess (PET-MAD or PET-OMat) where that lies near the starting structure, and from the starting structure too where the guess goes far. A few collinear magnetic orders are tried wherever a moment survives, and the relaxation keeps the starting symmetry unless such an order lowers it. All this is at 0 K, for perfectly ordered crystals, without zero-point energy, spin–orbit coupling, a Hubbard U or long-range dispersion forces. VASP gives the energies, forces and stresses, and our own optimiser moves the atoms and the cell, with the stress corrected for the finite cutoff.", "caveats": ["The ground state's runs didn't search the filling of the open d or f shell, so a state of lower energy, perhaps with a gap, may have been missed."]}, "structure": {"origin_choice": 2, "cell": {"a": 3.155, "b": 3.839, "c": 7.983}, "sites": [["V", "2a", 0.25, 0.25, 0.0888], ["O", "2b", 0.25, 0.75, 0.0798], ["Cl", "2b", 0.25, 0.75, 0.6957]], "relaxed_in": "PBEsol", "starting_structure": "a measured one from the Crystallography Open Database", "before_relaxation": {"space_group": "Pmmn", "origin_choice": 2, "cell": {"a": 3.3, "b": 3.78, "c": 7.91}, "sites": [["V", "2a", 0.25, 0.25, 0.1148], ["O", "2b", 0.25, 0.75, 0.0458], ["Cl", "2b", 0.25, 0.75, 0.6721]]}}, "values": {"volume_Å3_per_atom": 16.11, "density_g_per_cm3": 3.52, "formation_energy_eV_per_atom": -1.871, "band_gap_eV": 0.0, "magnetic_order": "antiferromagnetic", "net_spin_moment_μB_per_formula_unit": 0.0, "largest_atomic_spin_moment_μB": 1.08}, "measured": ["Measured at an unlisted temperature: a = 3.300 Å, b = 3.780 Å and c = 7.910 Å (Haase and Brauer, Acta Crystallographica B 31, 2521, 1975; COD 2106692). The relaxed volume is 2.0% smaller. In the measured cell, the relaxed fractional coordinates put every atom within 0.27 Å of its measured place."], "notes_on_the_results": {"notes": ["Relaxed VOCl: space group Pmmn, 6 atoms in the primitive cell, 16.11 Å³ per atom, 3.52 g/cm³", "Neighbours: V has 4 O (2 at 1.92 and 2 at 2.07 Å) and 2 Cl at 2.33 Å [VO₄Cl₂ octahedron, angles 85 to 99°]. O has 4 V (2 at 1.92 and 2 at 2.07 Å). Cl has 2 V at 2.33 Å (85° apart). The shortest V–V distance is 2.86 Å.", "The strongest bonds, judged by their lengths, form layers, and the shortest contact between those is Cl–Cl at 3.99 Å.", "DFT ends in this structure both from the starting structure and from a learned potential's guess.", "Formation energy: −1.871 eV per atom, from bcc V (space group Im-3m), O₂ molecules and Cl₂ molecules.", "Magnetism: antiferromagnetic, with no net moment. Spins are opposed in half of the V–V pairs at 2.86 Å and in all at 3.15 Å. The spins form alternating (110) layers, 2.4 Å apart. The pairs that O bridges at over 140° are V–O–V at 3.84 Å (176°), all opposed. The moments within atomic spheres, whose radii are about 0.4 of each atom's shortest bond and so grow with it, are V ±1.08 μB.", "This is the lowest state found from 16 collinear starts. On one structure close to the final one, rougher runs with fewer k-points give the states these energies in meV per V, by the share of V–V pairs that are opposed: this order (half at 2.86 Å, all at 3.15 Å, all at 3.84 Å and half at 7.02 Å), −143; half at 2.86 Å, all at 3.15 Å, none at 3.84 Å and half at 7.02 Å, −108; all at 2.86 Å, none at 3.15 Å, none at 3.84 Å and all at 7.02 Å, −98; half at 2.86 Å, none at 3.15 Å, all at 3.84 Å and half at 7.02 Å, −75; parallel, 0. With each relaxed and with the full k-points, this state lies 85 meV per V below parallel spins. The list leaves out further states, from −0.4 up.", "This order strains the crystal by up to 0.4%, which is averaged out in the structure above.", "Band gap (PBEsol): none, as the valence and conduction bands overlap, by at least 0.08 eV. The density of states at the Fermi level, averaged over about 0.1 eV, is 0.27 per eV per atom."]}, "run_times": {"this_calculation": ["VASP, PBEsol single point, 22 runs (light settings): from 15 s (6 atoms, 144 k-points) to 7.8 min (12 atoms, 72 k-points, spin-polarised) on 16 vCPUs, summing to 31 min.", "VASP, PBEsol single point, 2 runs (24 atoms, 32 k-points, spin-polarised, light settings): 2.9 to 3.5 min each on 32 vCPUs (AMD EPYC).", "The learned potential PET-OMat, finite-difference Hessian to precondition DFT's relaxation, 10 runs: from 8 s (6 atoms) to 10 s (12 atoms) on 4 vCPUs (AMD EPYC), summing to 93 s.", "VASP, PBEsol relaxation, 10 runs: from 96 s (6 atoms, 216 k-points, 4 steps) to 25 min (12 atoms, 96 k-points, spin-polarised, 8 steps) on 16 vCPUs, summing to 1.7 h.", "VASP, PBEsol single point with band energies (12 atoms, 240 k-points, bands at 907 k-points, spin-polarised): 46 min on 16 vCPUs (AMD EPYC).", "Together these used 51 vCPU-hours."]}}